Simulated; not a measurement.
{"formula": "Ba3InTe2O9", "space_group": "P-3m1", "property": "plasma frequency and Fermi velocity", "method": {"name": "r²SCAN", "program": "The DFT code and BoltzTraP2 26.3.1", "known_error": "In our tests on 28 metals, its plasma frequencies missed the measured ones by 13% in the median and were mostly too high, most of all in the magnets Fe and FeSn, at 1.7 and 2.6 times the measured."}, "notes": ["BoltzTraP2 interpolated the bands from 101 irreducible k-points. The sums over the Fermi surface are at 300 K, without spin–orbit coupling. The plasma frequency is Drude's, unscreened. All electrons are taken to have one mean free path λ, which isn't calculated. Correlations that make electrons heavier are left out."], "caution": "The crystal's structure or ground state is in some doubt; see the notes after the results.", "structure": {"cell": {"a": 5.996, "c": 7.344}, "sites": [["Ba", "1a", 0, 0, 0], ["Ba", "2d", "1/3", "2/3", 0.331], ["In", "1b", 0, 0, 0.5], ["Te", "2d", "1/3", "2/3", 0.8253], ["O", "3e", 0.5, 0, 0], ["O", "6i", 0.1722, 0.8278, 0.6679]], "relaxed_in": "r²SCAN", "starting_structure": "a calculated one from the Alexandria database"}, "values": {"plasma_frequency_eV": 2.6, "rms_fermi_velocity_1e5_m_per_s": 4.59, "resistivity_times_mean_free_path_1e-16_ohm_m2": 36.9, "lowest_plasma_frequency_eV": 2.51, "highest_plasma_frequency_eV": 2.64, "resistivity_times_mean_free_path_along_best_axis_1e-16_ohm_m2": 34.8, "resistivity_times_mean_free_path_along_worst_axis_1e-16_ohm_m2": 41.8}, "ground_state": {"method": "r²SCAN", "program": "dft", "energy_above_hull_meV_per_atom": 122, "magnetic_order": "none"}, "notes_on_the_results": {"notes": ["The plasma frequency is 2.64 eV in the ab plane and 2.51 along c, with a root mean square of 2.60. On their own k-mesh, these sums have 0.19 states per eV and atom at the Fermi level.", "The resistivity times λ is 34.8 × 10⁻¹⁶ Ω m² in the ab plane and 41.8 along c, with a harmonic mean of 36.9.", "The remaining notes are on the crystal's structure and ground state.", "By the formula's charges, its Te has a partly filled s shell, so in the real crystal those ions may split into two valences and open a gap. In our tests BaBiO₃, SrBiO₃ and BiO₂ were metals with one Bi site, but had gaps in lower forms with two."]}, "run_times": {"this_property": ["r²SCAN single point with band energies, 3 runs (15 atoms, 243 k-points): from 10 s (bands at 101 k-points) to 29 s (bands at 320 k-points) on 16 vCPUs, summing to 52 s.", "BoltzTraP2, band interpolation and Boltzmann transport, 2 runs (15 atoms): 3 s (1 band, 55 irreducible k-points) and 3 s (2 bands, 101 irreducible k-points) on 4 vCPUs (AMD EPYC).", "Together these used 14 vCPU-minutes."]}}